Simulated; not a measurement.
{"formula": "Ba2ZrSe4", "space_group": "I4/mmm", "property": "band gap under pressure", "method": {"name": "r²SCAN+rVV10, from cells of slightly less and more volume with the shape and atoms relaxed, at 0 K", "program": "dft", "known_error": "In our tests of r²SCAN on nine mostly stiff crystals without moments, the gap's dE/d ln V was on average 1.0 eV from the measured one and its dE/dP 7 meV per GPa, though a soft crystal's error per GPa can be many times that."}, "caution": "The crystal's structure or ground state is in some doubt; see the notes after the results.", "values": {"gap_slope_with_pressure_meV_per_GPa": -24.2, "gap_slope_with_log_volume_eV": 1.29, "least_direct_gap_slope_with_log_volume_eV": 2.27, "hydrostatic_bulk_modulus_GPa": 53.2}, "structure": {"cell": {"a": 5.169, "c": 16.373}, "sites": [["Ba", "4e", 0, 0, 0.359], ["Zr", "2a", 0, 0, 0], ["Se", "4c", 0, 0.5, 0], ["Se", "4e", 0, 0, 0.1652]], "relaxed_in": "r²SCAN+rVV10", "starting_structure": "a calculated one, made by putting other elements into a structure from the Materials Project or the Crystallography Open Database and relaxing it with the learned potential PET-OMat"}, "ground_state": {"method": "r²SCAN+rVV10", "program": "dft", "energy_above_hull_meV_per_atom": 47, "band_gap_eV": 0.56, "magnetic_order": "none"}, "notes_on_the_results": {"notes": ["With 2% less and more volume (steps of 0.02 in ln V), and the shape and atoms relaxed, the pressure changes by +1.11 and −1.02 GPa, which is a bulk modulus of 53.2 GPa. Each 1% of volume changes a by 0.33% and c by 0.34%.", "The r²SCAN+rVV10 gap changes by −27 meV when squeezed and by +24 meV when stretched, so dE/d ln V is 1.29 eV and dE/dP is −24.2 meV per GPa.", "The least direct gap changes by −49 meV when squeezed and by +41 meV when stretched, so its dE/d ln V is 2.27 eV and its dE/dP is −42.6 meV per GPa.", "The remaining notes are on the crystal's structure and ground state.", "At its size, the gap in r²SCAN+rVV10 is typically 20 to 40% too narrow, by our tests, and can be under half the real one."]}, "run_times": {"this_property": ["r²SCAN+rVV10 relaxation in a fixed cell, 5 runs (7 atoms, 200 k-points): from 7 s (3 steps) to 10 s (4 steps) on 16 vCPUs (AMD EPYC), summing to 41 s.", "r²SCAN+rVV10 single point with band energies, 3 runs (7 atoms, 100 k-points, bands at 29 k-points): 10 to 12 s each on 4 vCPUs (AMD EPYC), summing to 33 s.", "Together these used 13 vCPU-minutes."]}}